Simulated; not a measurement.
{"formula": "Am4NiCu3", "space_group": "Pm", "property": "electric field gradients and quadrupole couplings", "method": {"name": "r²SCAN", "program": "our DFT code", "known_error": "In our tests on 74 crystals, none a known magnet or with a U, 83 quadrupole couplings lay typically 10% from the measured ones, but small ones can be far off, and in four salts with nearly degenerate d orbitals Fe's Mössbauer splittings were mostly 1.6 to 3 times too large."}, "notes": ["The gradients are for atoms at rest. Vzz is the tensor's principal value of largest size. A coupling is the size of eQVzz/h, for the isotope's tabulated quadrupole moment Q (Stone, IAEA, INDC(NDS)-0833, 2021). A site's number counts its element's sites in the structure's order.", "Spin–orbit coupling is left out, which can move the gradients at and beside Am. In our tests it moved some heavy elements' by next to nothing, and Bi's in Bi₂Se₃ by over half.", "The gradient at Ni is less sure than the known error says. In our repeats of gradients over 0.3 × 10²¹ V/m² that passed our other checks, our DFT code's and VASP's sizes differed by over a quarter at 17 of 48 sites of Ni and 12 of 44 of Ir, against 4% of all others.", "The gradients are those of the magnetic state, whose order, uneven filling of the orbitals or slight distortion can give a site a gradient or an asymmetry that the structure's symmetry forbids. Where it makes a site's atoms differ, the largest is given. An NQR line leaves out the hyperfine field of that order, which would split it.", "The remaining notes are on the crystal's structure and ground state.", "Nearly all the compounds of Am from which the hull is built are copies of like elements' compounds, so a missing competing phase is likelier than usual.", "A partly filled 5f shell has several states in r²SCAN, and a calculation can end in one that is up to 0.1 eV per atom above the lowest, with another gap and another ranking of the magnetic orders. In our tests, r²SCAN's volumes for metals with moments on americium ran from 4 to 15% too large. In our tests against measurement, r²SCAN bound trivalent americium too weakly, by about 0.8 eV for each Am atom, and tetravalent by 0.4. So it can make americium divalent where it really isn't.", "The ground state's moments on americium are the spins alone, without the orbital moments that spin–orbit coupling brings. In trivalent americium, the usual kind, the orbital moment cancels the spin, so americium may really have no moment.", "DFT can miss strong correlation in the 5f bands of americium, so the real states at the Fermi level may be quite different.", "r²SCAN can give a metal moments that are too large, or that the real one lacks, and can choose the wrong order."], "caution": "Some of these results are doubtful; see the notes after them.", "structure": {"cell": {"a": 5.719, "b": 4.125, "c": 7.611, "beta": 90.96}, "sites": [["Am", "1a", 0, 0, 0], ["Am", "1a", 0.2683, 0, 0.4939], ["Am", "1b", 0.504, 0.5, 0.8584], ["Am", "1b", 0.7598, 0.5, 0.3406], ["Ni", "1a", 0.4887, 0, 0.1398], ["Cu", "1a", 0.7763, 0, 0.6383], ["Cu", "1b", 0.273, 0.5, 0.205], ["Cu", "1b", 0.9913, 0.5, 0.7042]], "relaxed_in": "r²SCAN", "starting_structure": "a guess, made by putting other elements into another crystal's structure, with its cell estimated from like compounds, by learned potentials and a fit to DFT's volumes"}, "values": {"sites": {"Am1": {"Vzz_1e21_V_per_m2": null}, "Am2": {"Vzz_1e21_V_per_m2": null}, "Am3": {"Vzz_1e21_V_per_m2": null}, "Am4": {"Vzz_1e21_V_per_m2": null}, "Ni": {"Vzz_1e21_V_per_m2": 3.27, "asymmetry": 0.17, "isotope": "61Ni", "quadrupole_coupling_size_MHz": 12.8, "highest_NQR_line_MHz": 6.43}, "Cu1": {"Vzz_1e21_V_per_m2": 3.38, "asymmetry": 0.92, "Vzz_axis": "at 88° to its shortest bond (to Cu)", "isotope": "63Cu", "quadrupole_coupling_size_MHz": 18.0, "highest_NQR_line_MHz": 10.2}, "Cu2": {"Vzz_1e21_V_per_m2": 4.09, "asymmetry": 0.72, "Vzz_axis": "at 89° to its shortest bond (to Ni)", "isotope": "63Cu", "quadrupole_coupling_size_MHz": 21.7, "highest_NQR_line_MHz": 11.8}, "Cu3": {"Vzz_1e21_V_per_m2": 3.44, "asymmetry": 0.76, "Vzz_axis": "at 89° to its shortest bond (to Cu)", "isotope": "63Cu", "quadrupole_coupling_size_MHz": 18.3, "highest_NQR_line_MHz": 9.99}}}, "ground_state": {"method": "r²SCAN", "program": "our DFT code", "energy_above_hull_meV_per_atom": 19, "magnetic_order": "ferrimagnetic"}, "notes_on_the_results": {"notes": ["In 10²¹ V/m², Vzz comes out as −15.8 (asymmetry 0.50) at Am1, −19.1 (asymmetry 0.56) at Am2, −19.0 (asymmetry 0.64) at Am3 and −17.1 (asymmetry 0.72) at Am4. That isn't given as a value, since the f shell may be partly filled, and this calculation can't be relied on for which of its orbitals are filled.", "By Löwdin's projections, Cu1's d orbitals hold 9.71 electrons, and dxy + dx²−y² − (dxz + dyz)/2 − dz² is 0.00, with z along the axis of Vzz; Cu2's d orbitals hold 9.69 electrons, and dxy + dx²−y² − (dxz + dyz)/2 − dz² is 0.00, with z along the axis of Vzz; Cu3's d orbitals hold 9.71 electrons, and dxy + dx²−y² − (dxz + dyz)/2 − dz² is 0.00, with z along the axis of Vzz. These counts move charge from anions to cations, so they compare only between sites with like neighbours, and to about 0.03 electron. A positive imbalance makes Vzz more positive, but uneven p orbitals, which aren't counted, often outweigh it.", "At Ni, a coarser mesh of k-points may change the gradient by up to a quarter, or by 0.04 × 10²¹ V/m² where it is small.", "Where the asymmetry is near 1, Vzz's sign and axis say little.", "The remaining notes are on the crystal's structure and ground state.", "Spin–orbit coupling takes the ground state's density of states at the Fermi level from 0.78 to 1.19 per eV per atom. So large a change may come from a sharp peak, and is then unreliable."]}, "run_times": {"this_property": ["Our DFT code, r²SCAN single point with electric field gradients, 2 runs (8 atoms, spin-polarised): 4.9 min (1,008 k-points) and 8.9 min (2,156 k-points) on 16 vCPUs (Intel Xeon).", "Our DFT code, r²SCAN single point (8 atoms, 504 k-points, spin-polarised): 2.9 min on 16 vCPUs (Intel Xeon).", "Together these used 4.4 vCPU-hours."]}}